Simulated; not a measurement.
{"formula": "K3Fe2Cl8", "space_group": "P-1", "property": "orbital make-up of the electronic states", "method": {"name": "r²SCAN+U+rVV10 (U = 2.5 eV on Fe), with Löwdin's projections of the states", "program": "our DFT code", "known_error": "In our tests on eleven compounds of Cr to Ni, VASP's U, which acts on other orbitals than our DFT code's, gave the d states 1 to 9 points more of the valence edge, in one made the lowest empty state another band's, and moved the d states' centre up by up to 0.4 eV and the anion's p down by up to 0.6 in the five where those were compared, while another choice of orbitals often changes a share by 10 to 60% of itself."}, "notes": ["Our DFT code projects the states on free atoms' orbitals, made orthogonal by Löwdin's method, and our own script averages over energy, so counts and shares are approximate.", "A shell's centre is the mean energy of the middle 80% of its filled states, over all its element's atoms, and its marks are the means around their 10% and 90% points. Its count includes its share of the bonds, so a formally empty shell has one too.", "Energies are from the Fermi level, and states are counted down to −12 eV, or −17 for K 3p and Cl 3p. A shell may have gaps between its marks, so its centre is a mean and needn't be a level. Weight in a distant band can pull a mark far out, and the centre too.", "The U lowers the filled states of the shell that it acts on and raises the empty ones, so these figures depend on its size.", "Densities of states are of both spins, and are converged to about 5%, except beside narrow peaks and in dips. Those at the Fermi level are averaged over about 0.1 eV, so beside a steep edge they take in its tail.", "The empty d shell of K isn't projected on, though those of Ca, Sr and Ba are. So the other atoms' figures take in part of that weight, and can read up to about a fifth higher than they would beside one of those three.", "The rest of the states lies in shells that aren't named, such as most elements' outer s, or in no orbital, as between the atoms. Most metals' empty p shells aren't projected on, so their neighbours' counts and shares take in part of that weight.", "The remaining notes are on the crystal's structure and ground state.", "r²SCAN+U+rVV10 can choose the wrong magnetic order, or give one to a crystal that really has none.", "With a U, an order of the d orbitals can distort a crystal far more than it really does."], "caution": "The crystal's structure or ground state is in some doubt; see the notes after the results.", "values": {"filled_shells": {"K 3p": {"electrons_per_atom": 6.0, "centre_eV": -13.16, "lower_mark_eV": -13.3, "upper_mark_eV": -13.1}, "Fe 3d": {"electrons_per_atom": 6.0, "centre_eV": -5.62, "lower_mark_eV": -6.7, "upper_mark_eV": -1.7}, "Cl 3p": {"electrons_per_atom": 5.7, "centre_eV": -3.05, "lower_mark_eV": -4.6, "upper_mark_eV": -2.1}}, "states_at_the_fermi_level_per_eV_per_atom": 0.74, "mean_states_per_eV_per_atom_in_ranges_from_the_fermi_level": {"−1.5 to 0 eV": 0.05, "−0.3 to 0 eV": 0.25, "0 to 0.3 eV": 0.26, "0 to 1.5 eV": 0.053}, "shares_at_the_fermi_level_percent": {"Fe 3d": 80, "Cl 3p": 18, "the rest": 1}, "states_at_the_fermi_level_per_eV_per_atom_of_its_element": {"Fe 3d": 3.86, "Cl 3p": 0.22}}, "structure": {"cell": {"a": 7.001, "b": 7.02, "c": 9.402, "alpha": 111.61, "beta": 90.11, "gamma": 119.56}, "sites": [["K", "1a", 0, 0, 0], ["K", "2i", 0.2005, 0.4011, 0.6009], ["Fe", "2i", 0.4086, 0.8142, 0.2198], ["Cl", "2i", 0.2071, 0.5263, 0.3047], ["Cl", "2i", 0.2189, 0.0096, 0.6898], ["Cl", "2i", 0.3204, 0.6387, 0.9571], ["Cl", "2i", 0.3252, 0.1033, 0.3108]], "relaxed_in": "r²SCAN+U+rVV10 (U = 2.5 eV on Fe)", "starting_structure": "a calculated one from the Alexandria database"}, "ground_state": {"method": "r²SCAN+U+rVV10", "program": "our DFT code", "energy_above_hull_meV_per_atom": 45, "magnetic_order": "antiferromagnetic", "kind_of_order_is_decided_in_this_method": false}, "notes_on_the_results": {"notes": ["Within 1.5 eV of the Fermi level the density of states, per eV and atom and averaged over about 0.1 eV, is highest (0.74) at the Fermi level. It stays above half of that from −0.08 to +0.13 eV. Unaveraged, it is under 0.002, as in a gap or a very light band, from about −1.68 to −0.07 eV.", "The remaining notes are on the crystal's structure and ground state.", "The crystal's relaxation began in space group R-3m with 13 atoms in the primitive cell, and didn't keep that symmetry.", "The magnetic order is undecided, since the lowest states are too close to rank with confidence.", "The electrons with a U may settle in several states, and this is the lowest that a search found in this cell.", "The ground state's Fermi level lies less than 0.1 eV above a gap of about 1.6 eV, with 2 electrons between them for every 26 atoms, and less than 0.1 eV below a gap of about 1.6 eV, with 2 holes between them for every 26 atoms.", "The crystal comes out as a metal with its U, which suits insulators: a U favours moments, and an order of charges or orbitals that would open a gap can be missed."]}, "run_times": {"this_property": ["Our DFT code, r²SCAN+U+rVV10 single point with density of states (26 atoms, 72 k-points, 480-point k-mesh for the density of states, spin-polarised): 8.8 min on 16 vCPUs (Intel Xeon)."]}}